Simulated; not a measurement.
{"formula": "La2Ni5C3", "space_group": "P4/mbm", "property": "optical response and colour of a metal", "method": {"name": "r²SCAN", "program": "dft", "known_error": "In our tests on 21 metals, its reflectance near 633 nm missed the measured one by 4 percentage points in the median, but by 19 to 28 in copper, TiN and AuAl₂, and in an earlier test by 38 in VN."}, "notes": ["The spectrum is that of independent particles, without local fields or spin–orbit coupling. The free electrons' damping isn't calculated, but taken as 0.1 eV. The transitions between bands are smeared by 0.1 eV, and their lifetimes, which would smooth peaks and dips, are left out.", "A reflectance is a flat surface's at normal incidence, and the colour is that of its mirror reflection in daylight. They and ε are means over polarisations. The film is free-standing and has that mean ε, and the sunlight is AM1.5G. The sphere is far smaller than the wavelength, and a value for a range is a mean over photon energy.", "r²SCAN misplaces the f levels of La, so the transitions from or to them are unreliable."], "caution": "Some of these results are doubtful; see the notes after them.", "values": {"unscreened_plasma_energy_of_free_electrons_eV": null, "polarisation_of_plasmon_and_onset": "none, as they are those of the mean ε", "lowest_plasmon_eV": null, "interband_onset_eV": null, "reflectance_percent": {"450 nm": 42, "550 nm": 42, "633 nm": 47, "650 nm": 48}, "permittivity_at_633_nm": {"ε1": 0.32, "ε2": 13}, "interband_ε2": {"0.5 eV": 60, "0.75 eV": 33, "1 eV": 26, "1.25 eV": 26, "1.5 eV": 22, "2 eV": 13, "3 eV": 11, "5 eV": 7.0}, "colour_CIELAB": {"L*": 71, "a*": 3, "b*": 1, "C*": 3}, "sunlight_absorbed_by_an_opaque_piece_percent": 51, "daylight_through_a_10_nm_film_percent": 36, "width_of_hyperbolic_range_eV": 0.0, "absorption_of_a_small_sphere_in_water_um2_per_um3": {"400 to 700 nm": 18, "700 to 1350 nm": 6.3}, "mean_interband_ε2_from_800_to_2500_nm": 30}, "structure": {"cell": {"a": 8.266, "c": 4.032}, "sites": [["La", "4g", 0.1627, 0.6627, 0], ["Ni", "2a", 0, 0, 0], ["Ni", "8j", 0.0749, 0.2127, 0.5], ["C", "2b", 0, 0, 0.5], ["C", "4h", 0.4419, 0.9419, 0.5]], "relaxed_in": "r²SCAN", "starting_structure": "a measured one from the Crystallography Open Database"}, "ground_state": {"method": "r²SCAN", "program": "dft", "energy_above_hull_meV_per_atom": 0, "magnetic_order": "none"}, "notes_on_the_results": {"notes": ["In this method it is a semimetal, whose few free carriers depend on how the Fermi level is smeared. Their plasma energy comes out about 1.3 eV (1.3 across c and 1.2 along c), which is too rough to count as a value, and the plasmon gets none either.", "The mean ε₂ of the transitions between bands is already over 1 at 0.3 eV, the lowest energy that is looked at, so no onset is given.", "At 633 nm, by axis, ε is −2.3 + 15i across c and 5.5 + 9.5i along c. Depending on the polarisation, it reflects 52% across c and 35% along c, a contrast of 17 points.", "The absorption of a small sphere of it in water has no strong, clear peak between 0.5 and 5 eV, but rises to 49 μm² per μm³ by 5 eV. The sphere's plasmon needs ε₁ near −3.5 and a small ε₂.", "From 1.36 eV to 2.21 eV, ε₁ is negative for one polarisation and positive for another, and that is the widest of several such stretches. But to count as hyperbolic it has to be larger in size than ε₂ in both, and no such range is 0.05 eV wide. Within that stretch it comes nearest at 1.68 eV, where ε is −3.1 + 21i across c and 4.0 + 11i along c."]}, "run_times": {"this_property": ["r²SCAN single point with independent-particle optics (20 atoms, 216 k-points, 184 empty bands): 63 min on 4 vCPUs (AMD EPYC)."]}}